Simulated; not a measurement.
{"formula": "BaCu4Zn9", "space_group": "I4/mcm", "property": "relaxed structure and formation energy", "method": {"name": "r²SCAN", "program": "dft", "known_error": "On alloys and other crystals with few anions or none in our tests, it missed measured formation enthalpies by 0.05 eV per atom and volumes by 1.5% on average. Its competing phases and elements may have used any of our builds. Put on one zero, their energies agreed within 0.13 meV per atom in nine of ten, but about one magnetic run in fifty ended in another state."}, "notes": ["A learned potential took the relaxation's first steps, and DFT finished it. No distortion of lower symmetry was looked for, except any that an order of spins or orbitals brings, so the crystal may be unstable against one.", "The hull is built from a list of measured and predicted phases of these elements, in the same method. Most of those were relaxed by a learned potential and then loosely by DFT, which in a few left the potential's cell as it was.", "In our tests the cohesive energies of 22 transition metals missed by 0.4 eV per atom on average, and a compound carries its elements' errors in proportion.", "The states at the Fermi level are averaged over about 0.1 eV.", "A label such as Zn1 counts that element's sites, in the structure's order.", "The formation energy is relative to bcc Ba, fcc Cu and hcp Zn.", "Our list of phases has no other structure of this formula, so none was compared."], "structure": {"cell": {"a": 8.524, "c": 11.912}, "sites": [["Ba", "4a", 0, 0, 0.25], ["Cu", "16l", 0.1761, 0.6761, 0.1105], ["Zn", "4d", 0, 0.5, 0], ["Zn", "16k", 0.0661, 0.2029, 0], ["Zn", "16l", 0.1231, 0.6231, 0.3156]], "relaxed_in": "r²SCAN", "before_relaxation": {"source": "a calculated one from the Alexandria database", "space_group": "I4/mcm", "cell": {"a": 8.637, "c": 12.136}, "sites": [["Ba", "4a", 0, 0, 0.25], ["Cu", "16l", 0.1754, 0.6754, 0.1107], ["Zn", "4d", 0, 0.5, 0], ["Zn", "16k", 0.0663, 0.2022, 0], ["Zn", "16l", 0.1245, 0.6245, 0.3146]]}}, "values": {"formation_energy_eV_per_atom": -0.185, "energy_above_hull_meV_per_atom": 0, "cohesive_energy_eV_per_atom": 2.39, "band_gap_eV": 0.0, "states_at_fermi_level_per_eV_per_atom": 0.42, "unenhanced_sommerfeld_coefficient_mJ_per_K2_per_mol_of_atoms": 0.99, "density_g_per_cm3": 7.52, "volume_Å3_per_atom": 15.46, "magnetic_order": "none", "dimensions_of_bonding": 3, "is_polar": false, "nearest_neighbours_Å": {"Cu–Zn": 2.5, "Ba–Zn": 3.47}, "neighbours": {"Ba": "16 Zn (8 at 3.47 and 8 at 3.49 Å) and 8 Cu at 3.56 Å", "Cu": "9 Zn at 2.50 to 2.74 Å, 1 Cu at 2.63 Å and 2 Ba at 3.56 Å", "Zn1": "4 Cu at 2.50 Å and 8 Zn (4 at 2.59 and 4 at 2.65 Å) [icosahedron]", "Zn2": "4 Cu (2 at 2.57 and 2 at 2.66 Å), 6 Zn at 2.57 to 2.78 Å and 2 Ba at 3.49 Å", "Zn3": "4 Cu (1 at 2.53, 1 at 2.58 and 2 at 2.74 Å), 6 Zn at 2.62 to 2.97 Å and 2 Ba at 3.47 Å [1 more Zn at 3.43 Å]"}, "lowest_mixture_of_other_formulas": [{"formula": "Cu3Zn", "space_group": "I4/mmm", "share_of_atoms": 0.381, "formation_energy_eV_per_atom": -0.076, "structure_is_by_analogy": true}, {"formula": "BaZn13", "space_group": "Fm-3c", "share_of_atoms": 0.333, "formation_energy_eV_per_atom": -0.216, "structure_is_from": "the Materials Project"}, {"formula": "BaZn5", "space_group": "Cmcm", "share_of_atoms": 0.286, "formation_energy_eV_per_atom": -0.26, "structure_is_from": "the Materials Project"}], "energy_above_that_mixture_meV_per_atom": -10}, "notes_on_the_results": {"notes": ["The relaxed crystal is itself among the listed phases, one from Alexandria.", "No lower state came from starting with parallel spins."]}, "run_times": {"relaxation_and_ground_state": ["The learned potential PET-MAD, first guess at the structure, which DFT may not use (28 atoms): 8 s on 4 vCPUs (Intel Xeon).", "r²SCAN single point, 2 runs (28 atoms): 27 s (75 k-points, light settings) and 39 s (3×3×3 k-mesh, spin-polarised) on 4 vCPUs (Intel Xeon).", "r²SCAN single point, 3 runs (28 atoms): from 19 s (75 k-points, spin-polarised, light settings) to 24 s (192 k-points) on 16 vCPUs (Intel Xeon), summing to 63 s.", "r²SCAN relaxation (28 atoms, 5×5×5 k-mesh, 5 steps): 17 s on 16 vCPUs (Intel Xeon).", "r²SCAN single point with band energies (28 atoms, 5×5×5 k-mesh, bands at 59 k-points): 47 s on 16 vCPUs (Intel Xeon).", "Together these used 39 vCPU-minutes."]}}